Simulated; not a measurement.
{"formula": "DyErGeCl2", "space_group": "P3m1", "property": "one free layer's structure and bands, and the energy to peel it off the crystal", "method": {"name": "r²SCAN+rVV10, with HSE06 for the gap that is marked so", "program": "our DFT code", "known_error": "In our tests its exfoliation energies lay within the wide scatter of measurements for three crystals and 35% under the one measurement for a fourth, the gaps of 11 monolayers were on average a fifth narrower than tunnelling spectra give on a substrate (which itself narrows them), and the ionisation energies of three dichalcogenides were within 0.15 eV of the usual values on a substrate, so that with the narrow gaps their affinities came out 0.4 to 0.6 eV too large, while wide-gap BN's ionisation energy was 1.5 eV too small. Those tests were all without HSE06."}, "notes": ["The layer is polar, so its ionisation energies and affinities are for its lower face and then its upper one, by the heights in its structure.", "The layer's values leave out spin–orbit coupling.", "The shortest contact between the crystal's layers is Cl–Cl.", "The layer was relaxed with about 14 Å of vacuum between its images, keeping its symmetry, and wasn't tested for distortions or unstable vibrations. Its cell is converged to about 0.3% by its stress, with any steps made between relaxations in fixed cells.", "The space group and the ground state are the bulk crystal's, as are the sizes of the errors in the later notes, though their warnings about the method hold for the layer too.", "The remaining notes are on the crystal's structure and ground state.", "Dy and Er are calculated as trivalent, with their 4f electrons held in the core, so those moments and levels are left out. Their PAW files are pslibrary's, regenerated with an added f projector that was set by agreement with VASP.", "Dy is really divalent in salts such as its diiodide, but is held trivalent here. So this crystal may really lie above a mixture that holds Dy²⁺."], "caution": "Some of these results are doubtful; see the notes after them.", "values": {"exfoliation_energy_meV_per_Å2": 13.8, "exfoliation_energy_meV_per_atom": 39, "layer_band_gap_eV": 0.27, "layer_gap_is_direct": false, "layer_least_direct_gap_eV": 0.74, "layer_valence_top_at": "Γ", "layer_conduction_bottom_at": "M", "layer_band_gap_hse06_eV": 0.47, "layer_ionisation_energy_eV": [4.4, 4.34], "layer_electron_affinity_eV": [4.12, 4.07], "layer_step_in_vacuum_level_eV": 0.06, "layer_magnetic_order_without_4f_moments": "none", "layer_thickness_between_outermost_nuclei_Å": 6.3, "layer_strain_when_freed_percent": -0.2, "layer_spacing_in_the_crystal_Å": 9.1, "shortest_contact_between_layers_Å": 3.67}, "structure": {"free_layer": {"layer_group_in_its_standard_setting": "p3m1", "cell": {"a": 4.022, "b": 4.022, "gamma": 120.0}, "columns": ["element", "x", "y", "height_Å"], "atoms": [["Dy", 0.3333, 0.6667, -1.583], ["Er", 0.0, 0.0, 1.608], ["Ge", 0.6667, 0.3333, 0.029], ["Cl", 0.0, 0.0, -3.152], ["Cl", 0.3333, 0.6667, 3.152]], "relaxed_in": "r²SCAN+rVV10"}, "bulk_crystal": {"cell": {"a": 4.031, "c": 9.104}, "sites": [["Dy", "1a", 0, 0, 0], ["Er", "1b", "1/3", "2/3", 0.35], ["Ge", "1c", "2/3", "1/3", 0.1766], ["Cl", "1a", 0, 0, 0.5177], ["Cl", "1b", "1/3", "2/3", 0.829]], "relaxed_in": "r²SCAN+rVV10", "starting_structure": "a calculated one from the Open Quantum Materials Database"}}, "ground_state": {"method": "r²SCAN+rVV10", "program": "our DFT code", "energy_above_hull_meV_per_atom": 0, "magnetic_order_without_4f_moments": "none"}, "notes_on_the_results": {"notes": ["Where the edges lie is less sure than the gap, since other valleys may come close.", "In HSE06, by our DFT code, at the same positions and without spin–orbit coupling or a dipole correction, the layer's gap is 0.47 eV, indirect by 0.52 eV. The crystal's gap in HSE06 is 0.36 eV.", "The band edges leave out the 4f levels of Dy and Er, which may really lie in the gap and set the ionisation energy or the affinity.", "The remaining notes are on the crystal's structure and ground state.", "In r²SCAN+rVV10, a gap as narrow as this crystal's is often half the real one, or less."]}, "run_times": {"this_property": ["Our DFT code, r²SCAN+rVV10 single point, 9 runs (5 atoms): from 8 s (64 k-points, cell with vacuum) to 19 s (256 k-points) on 4 vCPUs (Intel Xeon), summing to 1.8 min.", "Our DFT code, r²SCAN+rVV10 relaxation in a fixed cell, 3 runs (5 atoms, 64 k-points, cell with vacuum): from 13 s to 17 s (both of those: 4 steps) on 4 vCPUs (Intel Xeon), summing to 44 s.", "Our DFT code, r²SCAN+rVV10 single point with band energies, 2 runs (5 atoms, 64 k-points, cell with vacuum): 18 s (bands at 71 k-points) and 18 s (bands at 33 k-points) on 4 vCPUs (Intel Xeon).", "Our DFT code, HSE06 single point with band energies, 4 runs (5 atoms): from 41 s (144 k-points, bands at 1 k-point) to 3.0 min (98 k-points, bands at 7 k-points, cell with vacuum) on 16 vCPUs, summing to 7.2 min.", "Together these used 2.1 vCPU-hours."]}}